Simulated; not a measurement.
{"material": "amorphous SiO₂/largely crystalline HfO₂ with an oxide layer of 75% Ga and 25% Y", "family": "dipole layers between amorphous silica and largely crystalline hafnia", "design": {"dopant": "Ga", "codopant": "Y", "share": 25}, "added_cations_1e14_per_cm2": {"Ga": 5.44, "Y": 1.81}, "method": "Learned potentials made this structure. NEP89 quenched the two films, and PET-MAD relaxed them, and then, with every mass set to 25 u, melted the middle of the stack at 5000 K, held it at 3200 K for 4.5 ps, cooled it to 1400 K in 9 ps and then to 100 K, and relaxed it. r²SCAN at 500 eV (PAW, Γ point, dipole correction) then relaxed it for up to 12 steps, towards 0.12 eV/Å. Atoms tagged 0 stayed where the potentials put them, and those tagged 2 moved as one body. The undoped stacks' and crystalline oxides' values were calculated beforehand in the DFT code, with the same PAW files. A threshold shift is the vacuum step of a blank, which is the same stack with a layer of HfO₂, less this stack's.", "check_against_measurements": "This method missed its check: for six elements, differences between mean shifts were 0.32 V off, where 0.25 was allowed and predicting no change gives 0.44. That supports a large change's direction, and not its size. The other quantities are unchecked. No measured shift was compared for Ga. Measured with Y alone, in other stacks: −0.14 V for 0.1 nm of its oxide, and −0.22 V for 0.7 nm (Zheng et al., IEEE Transactions on Electron Devices, 2022).", "limits": "There is no silicon channel, gate metal or fixed charge, and the layer was put at the interface by hand. The potentials have no explicit long-range electrostatics. PET-MAD's energies favour large dipoles more than r²SCAN's do, so it probably exaggerates differences between layers. The slab's free faces can set its gap. The melt's height is fixed by an assumed volume for each oxide, which the added thickness mostly repeats.", "note": "This is one small glass. Its step scatters from glass to glass by 0.6 to 1.2 V, depending on the layer, so only the mean of many is a prediction. A state's shares are as the DFT code divides it among the atoms, and another division would give other shares.", "zero_of_the_shifts": "The blank only adds HfO₂ to HfO₂, which should shift nothing, yet its vacuum step lies 0.26 ± 0.05 V from that of the stack with no layer, for an unknown cause. So the zero of these shifts is unsure by about that much, and those from the blank were mostly more negative than the measured ones. This layer's mean shift is negative from the blank and positive from the stack with no layer, so the calculation doesn't show which way it moves a threshold.", "threshold_shift_of_all_cells_V": {"mean": -0.03, "standard_error": 0.063, "cells": 128, "mean_from_the_stack_with_no_layer": 0.234}, "r2SCAN": {"vacuum_step_hafnia_less_silica_eV": -0.899, "slab_gap_eV": 4.109, "highest_filled_state_shares": {"Si": 0.0, "O": 0.95, "Hf": 0.04, "Ga": 0.0, "Y": 0.0}, "lowest_empty_state_shares": {"Si": 0.07, "O": 0.6, "Hf": 0.06, "Ga": 0.21, "Y": 0.06}, "threshold_shift_V": 0.047, "largest_force_left_eV_per_angstrom": 0.515, "dopants": {"Ga": {"effective_coordination_number": 4.02, "oxygen_bond_angstrom": 1.872, "share_of_its_oxygens_on_Si": 0.37, "share_of_its_oxygens_on_Hf": 0.53}, "Y": {"effective_coordination_number": 5.24, "oxygen_bond_angstrom": 2.274, "share_of_its_oxygens_on_Si": 0.18, "share_of_its_oxygens_on_Hf": 0.64}}, "Si_O_Si_bridges": 43, "oxygens_on_one_Si": 10, "O_O_bonds": 0}, "structure_from_the_learned_potentials": {"cell_angstrom": [10.5, 10.5, 29.0], "elements": "Si O Si O O O O O O Si O O O O Si Si O Si O Si O O O O Si O Si Si O O Si O O Si Si Si O O O Si O Si O O O Si Si Si Si O O O O O O O O O O O Si Si O O Si O O Si O O O O O O O Hf Hf O O Hf O O O Hf O O Hf O Hf O O Hf O Hf O O Hf Hf O O Hf O O Hf O O O O Hf Hf Hf O O O O O Hf O Hf O O O O O O O O Hf Hf O O O Hf Hf Hf O O O O O O Hf Hf O O O O Ga Y O Y Ga O O Ga O O Ga O Ga Ga O O O", "tags": "00010100001101010001111001111001111101100101001000011001000111011110001111212111112121212121211111221211212122221112212222211211122122121222122211111111111111111111", "positions_angstrom": [[9.522, 5.212, 6.658], [1.116, 10.161, 7.868], [8.882, 2.516, 6.651], [0.482, 7.43, 12.731], [2.77, 6.05, 5.825], [7.94, 3.351, 12.785], [8.828, 3.955, 5.874], [6.67, 3.954, 9.224], [2.35, 8.626, 5.943], [1.227, 9.735, 6.279], [8.609, 8.599, 12.959], [0.955, 5.906, 15.7], [7.623, 1.512, 6.384], [4.668, 8.207, 10.379], [9.323, 7.994, 6.598], [3.24, 4.44, 9.414], [2.025, 3.406, 5.563], [4.542, 7.228, 9.108], [2.175, 1.933, 7.614], [3.036, 0.076, 11.376], [8.486, 1.255, 10.837], [0.638, 1.866, 9.637], [2.54, 1.345, 12.207], [5.944, 7.46, 8.29], [6.15, 8.318, 6.91], [4.651, 10.49, 11.53], [9.364, 7.289, 12.4], [10.152, 7.973, 9.722], [2.726, 0.271, 9.796], [8.635, 5.38, 8.025], [1.447, 2.0, 6.156], [7.007, 9.565, 10.638], [6.173, 2.254, 11.156], [7.416, 1.066, 14.782], [1.239, 1.931, 12.998], [0.424, 3.307, 10.414], [1.71, 0.561, 5.436], [4.191, 3.16, 9.749], [5.702, 8.388, 12.722], [3.375, 7.465, 6.394], [9.518, 6.581, 5.815], [7.554, 2.0, 11.991], [7.717, 8.217, 6.49], [4.129, 5.782, 9.774], [3.365, 7.484, 8.019], [2.111, 4.739, 6.539], [1.793, 7.715, 11.794], [8.258, 4.146, 9.001], [6.875, 0.624, 7.55], [3.033, 4.495, 7.835], [9.944, 7.774, 8.104], [6.388, 6.647, 17.687], [0.521, 3.022, 12.015], [5.924, 9.937, 7.002], [8.842, 2.826, 8.249], [9.697, 9.492, 10.128], [4.935, 7.755, 5.938], [0.576, 4.932, 7.038], [10.242, 9.147, 5.909], [1.192, 7.665, 10.245], [8.326, 10.351, 10.024], [5.732, 2.683, 9.671], [5.98, 1.523, 8.542], [9.231, 7.072, 10.776], [5.578, 9.206, 11.275], [8.936, 6.072, 13.421], [9.471, 4.084, 10.182], [1.67, 0.915, 8.766], [10.326, 1.927, 6.279], [8.086, 10.448, 8.395], [1.761, 4.256, 10.094], [8.648, 8.606, 19.521], [9.975, 0.493, 17.598], [4.118, 6.542, 14.849], [1.323, 4.613, 23.56], [9.969, 10.202, 19.328], [8.328, 6.058, 22.03], [1.282, 0.776, 19.879], [9.022, 6.966, 17.306], [9.965, 6.982, 19.244], [10.45, 8.687, 15.454], [4.557, 8.722, 16.377], [6.571, 2.222, 21.554], [7.859, 5.082, 17.598], [1.316, 2.17, 23.497], [8.712, 4.904, 15.74], [3.072, 3.466, 23.136], [0.625, 8.57, 18.602], [6.573, 3.472, 23.14], [2.619, 6.602, 17.653], [4.826, 9.864, 23.556], [2.918, 1.849, 19.415], [10.07, 7.465, 21.539], [3.069, 7.439, 19.436], [8.322, 0.888, 19.892], [1.381, 6.278, 19.893], [9.643, 6.749, 15.459], [4.838, 10.169, 17.7], [6.576, 10.192, 21.743], [8.329, 9.87, 23.554], [6.77, 2.052, 19.267], [3.076, 4.936, 21.744], [2.506, 3.683, 19.04], [6.733, 7.615, 19.442], [10.072, 10.192, 21.733], [6.139, 1.303, 17.518], [3.071, 2.215, 21.549], [3.198, 9.274, 18.599], [4.826, 0.807, 22.034], [10.076, 8.719, 23.122], [1.324, 0.804, 22.022], [10.065, 2.219, 21.543], [1.674, 0.287, 15.847], [3.537, 1.499, 17.418], [8.295, 3.046, 17.978], [8.324, 2.177, 23.506], [4.826, 6.055, 22.033], [5.833, 5.401, 12.966], [3.077, 8.718, 23.127], [6.586, 7.47, 21.548], [3.08, 7.464, 21.544], [3.078, 10.188, 21.736], [4.82, 4.616, 23.564], [6.037, 9.342, 18.923], [8.138, 6.028, 19.754], [1.325, 7.422, 23.492], [4.832, 1.21, 19.838], [1.491, 4.831, 17.817], [7.326, 4.781, 14.076], [8.336, 7.426, 23.505], [6.575, 4.943, 21.751], [8.964, 1.318, 15.385], [8.324, 0.811, 22.028], [1.325, 6.05, 22.026], [5.304, 3.108, 16.669], [4.819, 2.173, 23.51], [5.989, 3.787, 18.45], [4.831, 7.423, 23.503], [8.325, 4.621, 23.561], [10.075, 4.937, 21.74], [4.836, 6.68, 19.897], [6.581, 8.72, 23.132], [10.071, 3.466, 23.132], [1.327, 9.864, 23.547], [0.265, 0.738, 13.421], [3.377, 3.758, 16.127], [6.46, 2.341, 15.116], [10.466, 0.013, 15.069], [1.933, 8.669, 16.724], [7.032, 7.165, 14.981], [2.524, 5.028, 14.512], [9.593, 2.18, 17.044], [2.396, 9.207, 11.979], [6.934, 10.076, 15.221], [4.687, 6.786, 13.075], [0.763, 3.013, 16.876], [10.145, 5.085, 18.338], [2.193, 2.085, 16.067], [1.858, 2.806, 14.249], [7.129, 8.721, 14.014], [5.488, 7.067, 16.089], [2.912, 6.642, 12.388], [7.407, 0.869, 13.15], [6.222, 4.748, 15.951]]}, "structure_after_r2SCAN": {"cell_angstrom": [10.5, 10.5, 29.0], "elements": "Si O Si O O O O O O Si O O O O Si Si O Si O Si O O O O Si O Si Si O O Si O O Si Si Si O O O Si O Si O O O Si Si Si Si O O O O O O O O O O O Si Si O O Si O O Si O O O O O O O Hf Hf O O Hf O O O Hf O O Hf O Hf O O Hf O Hf O O Hf Hf O O Hf O O Hf O O O O Hf Hf Hf O O O O O Hf O Hf O O O O O O O O Hf Hf O O O Hf Hf Hf O O O O O O Hf Hf O O O O Ga Y O Y Ga O O Ga O O Ga O Ga Ga O O O", "tags": "00010100001101010001111001111001111101100101001000011001000111011110001111212111112121212121211111221211212122221112212222211211122122121222122211111111111111111111", "positions_angstrom": [[9.522, 5.212, 6.658], [1.116, 10.161, 7.868], [8.882, 2.516, 6.651], [0.448, 7.48, 12.598], [2.77, 6.05, 5.825], [7.846, 3.244, 12.758], [8.828, 3.955, 5.874], [6.67, 3.954, 9.224], [2.35, 8.626, 5.943], [1.227, 9.735, 6.279], [8.529, 8.628, 12.891], [1.081, 5.875, 15.43], [7.623, 1.512, 6.384], [4.627, 8.243, 10.337], [9.323, 7.994, 6.598], [3.231, 4.442, 9.415], [2.025, 3.406, 5.563], [4.542, 7.228, 9.108], [2.175, 1.933, 7.614], [2.984, 0.021, 11.323], [8.447, 1.221, 10.86], [0.638, 1.863, 9.632], [2.265, 1.188, 12.113], [5.944, 7.46, 8.29], [6.15, 8.318, 6.91], [4.589, 10.516, 11.511], [9.325, 7.365, 12.306], [10.132, 7.992, 9.693], [2.75, 0.243, 9.738], [8.635, 5.38, 8.025], [1.447, 2.0, 6.156], [6.955, 9.572, 10.578], [6.103, 2.215, 11.118], [6.946, 1.072, 14.687], [1.067, 1.846, 12.98], [0.407, 3.3, 10.412], [1.71, 0.561, 5.436], [4.174, 3.159, 9.718], [5.625, 8.39, 12.645], [3.375, 7.465, 6.394], [9.518, 6.581, 5.815], [7.439, 1.899, 11.984], [7.717, 8.217, 6.49], [4.13, 5.782, 9.766], [3.365, 7.484, 8.019], [2.111, 4.739, 6.539], [1.769, 7.669, 11.674], [8.258, 4.146, 9.001], [6.875, 0.624, 7.55], [3.033, 4.495, 7.835], [9.944, 7.774, 8.104], [6.288, 6.443, 17.313], [0.419, 2.987, 12.011], [5.924, 9.937, 7.002], [8.842, 2.826, 8.249], [9.694, 9.508, 10.13], [4.935, 7.755, 5.938], [0.576, 4.932, 7.038], [10.242, 9.147, 5.909], [1.176, 7.646, 10.137], [8.303, 10.338, 10.023], [5.715, 2.691, 9.651], [5.98, 1.523, 8.542], [9.172, 7.106, 10.695], [5.534, 9.245, 11.246], [8.973, 6.089, 13.254], [9.476, 4.1, 10.166], [1.67, 0.915, 8.766], [10.326, 1.927, 6.279], [8.086, 10.448, 8.395], [1.765, 4.243, 10.131], [8.711, 8.547, 19.113], [9.85, 0.349, 16.87], [4.134, 6.258, 14.514], [1.335, 4.484, 23.089], [9.957, 10.114, 18.759], [8.34, 5.93, 21.559], [1.248, 0.601, 19.375], [8.879, 6.952, 16.989], [10.019, 6.908, 18.817], [10.531, 8.507, 15.191], [4.453, 8.542, 15.821], [6.583, 2.094, 21.083], [7.834, 4.972, 17.283], [1.328, 2.041, 23.027], [8.754, 4.816, 15.459], [3.084, 3.337, 22.666], [0.704, 8.462, 18.124], [6.585, 3.344, 22.67], [2.847, 6.49, 17.299], [4.838, 9.735, 23.086], [2.955, 1.62, 18.989], [10.082, 7.336, 21.068], [3.103, 7.473, 19.005], [8.377, 0.774, 19.398], [1.445, 6.17, 19.419], [9.738, 6.603, 15.265], [4.99, 10.097, 17.022], [6.588, 10.064, 21.273], [8.341, 9.742, 23.084], [6.798, 2.026, 18.884], [3.088, 4.808, 21.274], [2.501, 3.461, 18.684], [6.768, 7.535, 18.982], [10.084, 10.063, 21.262], [6.196, 1.308, 17.14], [3.083, 2.087, 21.078], [3.341, 9.247, 18.052], [4.838, 0.678, 21.564], [10.088, 8.59, 22.652], [1.336, 0.675, 21.551], [10.077, 2.09, 21.072], [1.86, 0.088, 15.604], [3.609, 1.48, 17.007], [8.377, 3.041, 17.827], [8.336, 2.048, 23.035], [4.838, 5.926, 21.562], [5.924, 5.433, 12.523], [3.089, 8.589, 22.656], [6.598, 7.342, 21.077], [3.091, 7.335, 21.073], [3.09, 10.06, 21.265], [4.832, 4.487, 23.094], [6.161, 9.196, 18.193], [8.15, 5.936, 19.313], [1.337, 7.294, 23.021], [4.873, 1.065, 19.419], [1.636, 4.744, 17.487], [7.324, 4.858, 13.8], [8.348, 7.298, 23.034], [6.587, 4.814, 21.28], [8.325, 1.711, 15.208], [8.336, 0.682, 21.557], [1.337, 5.921, 21.555], [5.114, 3.064, 16.385], [4.831, 2.044, 23.04], [5.988, 3.739, 18.116], [4.843, 7.294, 23.032], [8.337, 4.492, 23.091], [10.087, 4.808, 21.27], [4.858, 6.712, 19.462], [6.593, 8.592, 22.662], [10.083, 3.338, 22.662], [1.339, 9.735, 23.076], [0.017, 0.818, 13.626], [3.225, 3.869, 15.983], [5.582, 1.952, 14.772], [10.567, -0.169, 15.177], [2.165, 8.399, 16.207], [6.902, 7.028, 14.694], [2.482, 4.888, 14.171], [9.435, 2.21, 16.588], [2.405, 9.128, 11.906], [6.647, 10.004, 15.192], [4.699, 6.698, 12.789], [0.701, 2.856, 16.582], [10.233, 5.1, 17.827], [2.15, 1.933, 15.831], [1.898, 2.7, 14.098], [7.03, 8.688, 13.939], [5.364, 6.899, 15.781], [2.863, 6.568, 12.209], [7.129, 0.735, 13.067], [6.291, 4.462, 15.542]]}, "run_times": ["melt and quench of 2 cells with the learned potential PET-MAD, 64 runs (164 atoms): 2,656 to 9,174 s each on 4 vCPUs (AMD EPYC, Intel Xeon).", "r²SCAN relaxation, 128 runs (164 atoms): 116 to 869 s each on 16 vCPUs (AMD EPYC, Intel Xeon).", "HSE06 single point, 4 runs (164 atoms): 796 to 1,583 s each on 16 vCPUs (Intel Xeon)."]}